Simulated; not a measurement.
{"formula": "TiV2Pd", "space_group": "P4_2/mmc", "property": "relaxed structure and formation energy", "method": {"name": "r²SCAN", "program": "dft", "known_error": "On magnetic metals in our tests, it missed measured formation enthalpies by 0.08 eV per atom and volumes by 2% on average. Its competing phases and elements may have used any of our builds. Put on one zero, their energies agreed within 0.13 meV per atom in nine of ten, but about one magnetic run in fifty ended in another state."}, "notes": ["A learned potential took the relaxation's first steps, and DFT finished it. No distortion of lower symmetry was looked for, except any that an order of spins or orbitals brings, so the crystal may be unstable against one.", "The hull is built from a list of measured and predicted phases of these elements, in the same method. Most of those were relaxed by a learned potential and then loosely by DFT, which in a few left the potential's cell as it was.", "In our tests the cohesive energies of 22 transition metals missed by 0.4 eV per atom on average, and a compound carries its elements' errors in proportion.", "The states at the Fermi level are averaged over about 0.1 eV.", "The formation energy is relative to ω-Ti (lower in r²SCAN than its usual form), bcc V and fcc Pd (ferromagnetic in r²SCAN, unlike the real metal; the moments lower that metal by about 10 meV per Pd atom).", "Our list of phases has no other structure of this formula, so none was compared.", "r²SCAN can give a metal moments that are too large, or that the real one lacks, and can choose the wrong order."], "caution": "Some of these results are doubtful; see the notes after them.", "values": {"formation_energy_eV_per_atom": -0.221, "energy_above_hull_meV_per_atom": 65, "cohesive_energy_eV_per_atom": 4.75, "band_gap_eV": 0.0, "states_at_fermi_level_per_eV_per_atom": 0.9, "unenhanced_sommerfeld_coefficient_mJ_per_K2_per_mol_of_atoms": 2.13, "density_g_per_cm3": 7.3, "volume_Å3_per_atom": 14.57, "magnetic_order": "antiferromagnetic", "kind_of_order_is_decided_in_this_method": true, "net_moment_μB_per_formula_unit": 0.0, "dimensions_of_bonding": 3, "is_polar": false, "nearest_neighbours_Å": {"V–V": 2.43, "Ti–Ti": 2.46, "V–Pd": 2.72}, "neighbours": {"Ti": "2 Ti at 2.46 Å (180° apart), 4 Pd at 2.73 Å and 8 V at 2.99 Å", "V": "6 V (1 at 2.43, 1 at 2.44 and 4 at 3.00 Å), 4 Pd (2 at 2.72 and 2 at 2.75 Å) and 4 Ti at 2.99 Å", "Pd": "8 V (4 at 2.72 and 4 at 2.75 Å) and 4 Ti at 2.73 Å [icosahedron]"}, "lowest_mixture_of_other_formulas": [{"formula": "Ti2V2Pd", "space_group": "I4/mmm", "share_of_atoms": 0.412, "formation_energy_eV_per_atom": -0.288, "structure_is_by_analogy": true}, {"formula": "V13Pd", "space_group": "P-1", "share_of_atoms": 0.361, "formation_energy_eV_per_atom": -0.068, "structure_is_from": "our own calculations"}, {"formula": "Ti3Pd5", "space_group": "P4/mmm", "share_of_atoms": 0.227, "formation_energy_eV_per_atom": -0.63, "structure_is_from": "the Materials Project"}], "energy_above_that_mixture_meV_per_atom": 65}, "structure": {"cell": {"a": 4.866, "c": 4.922}, "sites": [["Ti", "2e", 0, 0, 0.25], ["V", "4k", 0.2508, 0.5, 0.5], ["Pd", "2c", 0, 0.5, 0]], "relaxed_in": "r²SCAN", "before_relaxation": {"source": "a calculated one from the Open Quantum Materials Database", "space_group": "P4_2/mmc", "cell": {"a": 4.848, "c": 4.885}, "sites": [["Ti", "2e", 0, 0, 0.25], ["V", "4k", 0.2521, 0.5, 0.5], ["Pd", "2c", 0, 0.5, 0]]}}, "notes_on_the_results": {"notes": ["In its magnetic order, a distortion strains the crystal by up to 0.2%, which is averaged out in the structure that is given."]}, "run_times": {"relaxation_and_ground_state": ["The learned potential PET-OMat, first guess at the structure, which DFT may not use (8 atoms): 8 s on 4 vCPUs (Intel Xeon).", "r²SCAN single point, 16 runs: from 12 s (8 atoms, 5×5×5 k-mesh, spin-polarised) to 2.4 min (16 atoms, 200 k-points, spin-polarised, light settings) on 4 vCPUs (Intel Xeon), summing to 14 min.", "r²SCAN single point, 3 runs (spin-polarised): from 13 s (8 atoms, 700 k-points) to 25 s (8 atoms, 686 k-points) on 16 vCPUs, summing to 63 s.", "r²SCAN relaxation, 2 runs (8 atoms, 320 k-points, 6 steps): 19 to 24 s each on 4 vCPUs (Intel Xeon).", "r²SCAN relaxation, 2 runs (8 atoms, 320 k-points, spin-polarised): 17 s (5 steps) and 22 s (6 steps) on 16 vCPUs.", "r²SCAN single point with band energies (8 atoms, 700 k-points, bands at 301 k-points, spin-polarised): 24 s on 16 vCPUs (AMD EPYC).", "Together these used 93 vCPU-minutes."]}}